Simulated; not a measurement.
{"formula": "ScVZn4", "space_group": "F-43m", "property": "optical response and colour of a metal", "method": {"name": "r²SCAN", "program": "dft", "known_error": "In our tests on 21 metals, its reflectance near 633 nm missed the measured one by 4 percentage points in the median, but by 19 to 28 in copper, TiN and AuAl₂, and in an earlier test by 38 in VN."}, "notes": ["The spectrum is that of independent particles, without local fields or spin–orbit coupling. The free electrons' damping isn't calculated, but taken as 0.1 eV. The transitions between bands are smeared by 0.1 eV, and their lifetimes, which would smooth peaks and dips, are left out.", "A reflectance is a flat surface's at normal incidence, and the colour is that of its mirror reflection in daylight. They and ε are means over polarisations. The film is free-standing and has that mean ε, and the sunlight is AM1.5G. The sphere is far smaller than the wavelength, and a value for a range is a mean over photon energy.", "These are the figures of the magnetic order that is given, and can change much with that order. The plasma energy and colour can be far off if the moments are false.", "The lowest plasmon is taken as the first energy at which ε₁ rises through zero with an ε₂ under 2, or under 5 if that zero is sharp. The strongest peak of energy loss can lie far higher. Over 8 eV ε₁ often grazes zero, so the plasmon can be many eV wide, and another zero could have counted. Its energy hasn't been tested against measurement.", "The remaining notes are on the crystal's structure and ground state.", "r²SCAN can give a metal moments that are too large, or that the real one lacks, and can choose the wrong order."], "values": {"unscreened_plasma_energy_of_free_electrons_eV": 4.27, "lowest_plasmon_eV": 13.79, "interband_onset_eV": null, "reflectance_percent": {"450 nm": 56, "550 nm": 57, "633 nm": 54, "650 nm": 53}, "permittivity_at_633_nm": {"ε1": 11, "ε2": 26}, "interband_ε2": {"0.5 eV": 25, "0.75 eV": 11, "1 eV": 13, "1.25 eV": 19, "1.5 eV": 15, "2 eV": 27, "3 eV": 16, "5 eV": 9.1}, "colour_CIELAB": {"L*": 80, "a*": -2, "b*": 1, "C*": 2}, "sunlight_absorbed_by_an_opaque_piece_percent": 46, "daylight_through_a_10_nm_film_percent": 16, "absorption_of_a_small_sphere_in_water_um2_per_um3": {"400 to 700 nm": 12, "700 to 1350 nm": 5.1}, "mean_interband_ε2_from_800_to_2500_nm": 15}, "structure": {"cell": {"a": 7.162}, "sites": [["Sc", "4a", 0, 0, 0], ["V", "4c", 0.25, 0.25, 0.25], ["Zn", "16e", 0.6246, 0.6246, 0.6246]], "relaxed_in": "r²SCAN", "starting_structure": "a calculated one from the Alexandria database"}, "ground_state": {"method": "r²SCAN", "program": "dft", "energy_above_hull_meV_per_atom": 0, "magnetic_order": "ferromagnetic"}, "notes_on_the_results": {"notes": ["The mean ε₁ first rises through zero at 0.92 eV, but with an ε₂ of 14 that is too damped to count as a plasmon. The lowest zero that is sharp, or has little loss, is the plasmon at 13.79 eV.", "Up to 8 eV, the mean ε₂ of the transitions between bands has local peaks of 29 at 2.1 eV and 14 at 5.5 eV. It is already over 1 at 0.3 eV, the lowest energy that is looked at, so no onset is given. A clear window, in which it stays under 1 just above the plasmon, is looked for only where the plasmon lies under 5 eV.", "Between 0.5 and 5 eV, a small sphere of it in water absorbs with its most prominent peak at 4.27 eV, where its cross-section for each volume is 58 μm² per μm³ and ε is −1.3 + 7.2i. The sphere's plasmon needs ε₁ near −3.5 and a small ε₂."]}, "run_times": {"this_property": ["r²SCAN single point with independent-particle optics (6 atoms, 1,024 k-points, 77 bands, k·p interpolation between the k-points, spin-polarised): 73 s on 4 vCPUs (AMD EPYC)."]}}